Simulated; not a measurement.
{"formula": "BaAlF5", "space_group": "C2/c", "property": "effective masses", "method": {"name": "r²SCAN without spin–orbit coupling or phonons, as the bare bands' conductivity masses, averaged over each edge's carriers at 300 K", "program": "The DFT code and BoltzTraP2 26.3.1", "known_error": "We have no test on bands as narrow as its holes', whose masses depend strongly on the functional, and whose real carriers often hop as small polarons, while in our tests the electrons' masses of 12 semiconductors were 8% off HSE06's."}, "notes": ["A carrier's mass is the harmonic mean over directions.", "The distance to the next band is the least at one k-point, among the states within 0.1 eV of the edge.", "Values are capped at 50 mₑ. A heavier mass is only rough, and the interpolation's noise can make it far too light.", "The remaining notes are on the crystal's structure and ground state.", "The gap of a halide in r²SCAN is typically 25 to 35% too narrow, by our tests."], "caution": "The crystal's structure or ground state is in some doubt; see the notes after the results.", "values": {"electron_mass_mₑ": 0.93, "electron_masses_by_direction_mₑ": {"at 18° from [10−1]": 0.76, "at 18° from [101]": 0.99, "along b": 1.1}, "electron_density_of_states_mass_mₑ": 0.91, "effective_density_of_conduction_states_at_300_K_per_cm3": 2.2e+19, "conduction_bottom_at": "Γ", "distance_to_the_next_conduction_band_eV": 0.77, "hole_mass_mₑ": 8.5, "hole_masses_by_direction_mₑ": {"at 4° from the normal to the bc plane": 5.2, "along b": 7.0, "at 4° from c": "over 50"}, "hole_density_of_states_mass_mₑ": 11, "effective_density_of_valence_states_at_300_K_per_cm3": 9e+20, "valence_top_at": "Γ", "distance_to_the_next_valence_band_eV": 0.0}, "structure": {"cell": {"a": 7.36, "b": 7.279, "c": 7.328, "beta": 92.47}, "sites": [["Ba", "4e", 0, 0.4539, 0.25], ["Al", "4a", 0, 0, 0], ["F", "4e", 0, 0.0623, 0.25], ["F", "8f", -0.0474, 0.235, 0.9475], ["F", "8f", 0.2381, -0.0454, 0.4997]], "relaxed_in": "r²SCAN", "starting_structure": "a calculated one from the Alexandria database"}, "ground_state": {"method": "r²SCAN", "program": "dft", "energy_above_hull_meV_per_atom": 44, "magnetic_order": "none"}, "notes_on_the_results": {"notes": ["Holes, whose edge lies at Γ: 5.19 mₑ at 4° from the normal to the bc plane, 7.01 along b and 61 at 4° from c, with a harmonic mean of 8.53. Their density-of-states mass, with all bands and valleys, is 10.9 mₑ. At the edge's own wavevector, the next band lies 0.07 eV lower. Among the states within 0.1 eV of the edge, that vertical distance falls to zero.", "The remaining notes are on the crystal's structure and ground state.", "The crystal's relaxation moved far from the starting structure.", "The crystal lies 44 meV per atom above another structure of this formula, a measured one (COD 1000129) in space group P2_12_12_1."]}, "run_times": {"this_property": ["r²SCAN single point with band energies, 5 runs (14 atoms, 48 k-points): from 9 s (bands at 320 k-points) to 32 s (bands at 280 k-points) on 16 vCPUs, summing to 95 s.", "BoltzTraP2, band interpolation and Boltzmann transport (14 atoms, 8 bands, 479 irreducible k-points): 7 s on 4 vCPUs (Intel Xeon).", "Together these used 26 vCPU-minutes."]}}